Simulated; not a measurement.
{"property": "binding energies and charge levels of a defect pair", "host": "α-Al₂O₃", "formula": "Al2O3", "space_group": "R-3c", "defect": "Ge on a site of Al next to Si on a site of Al", "symbol": "Ge_Al–Si_Al", "method": "The defects' values and the gaps are calculated by DFT, and not measured. The main ones are the hybrid HSE06's, with PBE0's and r²SCAN's beside them where those were obtained. The program is the DFT code, a plane-wave PAW code, at 420 eV, with one mean-value k-point in each supercell. In every functional the cell is held at r²SCAN's lattice, and the host's sites and the distances between them are r²SCAN's. At each charge r²SCAN relaxed many starts in the small cell (sites, bonds made or broken, spins and random moves), and the best of those in the main cell. HSE06 then relaxed the best few at the charges that might be stable, with further starts where a carrier might settle on one atom. PBE0, whose gap is wider, relaxed HSE06's lowest states again. Charged cells have Kumagai and Oba's correction (Phys. Rev. B 89, 195205), by our own code, with the static permittivity. Band edges are the perfect crystal's in the same functional, a hybrid's from a coarse mesh plus r²SCAN's change to a fine one, and they aren't shifted to the measured gap. As a check of the size, r²SCAN's lowest structures were relaxed again in the large cell. There is no spin–orbit coupling, dispersion term or vibrational energy. Each run's spin is collinear and fixed. Open shells with no net spin were tried only on dangling bonds in a covalent crystal, or where some moments had turned over by themselves. Holes on separate anions were mostly tried only with parallel spins, so their net spin is undecided.", "known_error": "Against 60 measured levels of pairs, most of them in Si and none a deep one in an oxide, this method's HSE06 missed by 0.09 eV on average and by at most 0.42, so close levels or spins may be in the wrong order, and 14 of the 60 came out metastable or at or beyond a band's edge. Against 18 measured binding energies HSE06 missed by 0.21 eV on average and by at most 0.74, nearly always binding too strongly. Other functionals' values weren't checked against measurements. Levels in wide-gap oxides and nitrides are probably less sure, since they move with the share of exact exchange. The large cell moved about 95% of r²SCAN's levels and bindings by 0.09 eV or less, though it tends to move a layered host's further. Searching 61 defects again, with three times the random moves, found a lower state in HSE06 for 5 of them, by 0.2 to 0.5 eV, and at 7 of 183 stable charges.", "definitions": "The two parts are nearest neighbours of their kinds of site, and an interstitial lies beside its partner or on an atom beside it. A binding energy is the separate parts' energy less the pair's, so it's positive where they attract. At a fixed charge the parts share it in the cheapest way that their counted states allow, which may leave a hole (h⁺) or an electron (e⁻) to the crystal. At a given Fermi level each has its own stable charge, and electrons come and go at that level. A neutral defect is the lowest of its neutral state and its charged ones with their carriers given to the crystal, at the band's edge or self-trapped. Each charge has the lowest sites, shape and spin that were found for it, so a level may join states on unlike sites. Levels are thermodynamic. Stable charges, structures and unlabelled values are HSE06's. A level at or just beyond an edge is of a localised state, and may lie inside the real gap, above all where HSE06's is too narrow. Another functional's values are for the same charges, from its own valence band, and may lie outside its own gap. They're left out where no such state was obtained in it, or its lowest isn't counted. A state isn't counted if a carrier has over 30% of its weight spread on the far half of the atoms, so shallow, hydrogen-like levels are missing, and such a donor or acceptor shows as charged across the gap. Nor is one in which the host breaks down at an extreme charge, by joining its anions with more holes than the parts bring or by further atoms leaving their sites, though most that have a milder charge's shape do count, as do most pairs with v_O at +2. Such states weren't searched in full. A state's energy is its cell's less the perfect cell's, with its electrons exchanged at the valence band's top and no reservoir for its atoms. Its nearest atoms are in Å from its middle. An atom's moment is the spin in its share of the cell, which can be a neighbour's dangling bond's. A small v is a vacancy.", "notes_with_values_in_HSE06_unless_they_name_another_method": ["Some of these results are doubtful; see the notes after them."], "band_gap_eV": {"HSE06": 8.11, "PBE0": 8.86, "r2SCAN": 7.14}, "binding_energies": {"at_fixed_charge": [{"reaction": "Ge_Al(+1) + Si_Al(+1) → Ge_Al–Si_Al(+2)", "binding_eV": {"HSE06": -0.42, "PBE0": -0.42, "r2SCAN": -0.42, "r2SCAN_in_the_large_cell": -0.42}}, {"reaction": "Ge_Al(-1) + Si_Al(+1) → Ge_Al–Si_Al(0)", "binding_eV": {"HSE06": 0.57, "PBE0": 0.57, "r2SCAN": 0.58, "r2SCAN_in_the_large_cell": 0.56}}, {"reaction": "Ge_Al(-1) + Si_Al(-1) → Ge_Al–Si_Al(-2)", "binding_eV": {"HSE06": 1.34, "PBE0": 1.33, "r2SCAN": 1.38, "r2SCAN_in_the_large_cell": 1.45}}], "by_fermi_level_in_HSE06": [{"fermi_level": "the valence band's top", "reaction": "Ge_Al(+1) + Si_Al(+1) → Ge_Al–Si_Al(+2)", "binding_eV": {"HSE06": -0.42}}, {"fermi_level": "mid-gap", "reaction": "Ge_Al(+1) + Si_Al(+1) → Ge_Al–Si_Al(+2)", "binding_eV": {"HSE06": -0.42}}, {"fermi_level": "the conduction band's bottom", "reaction": "Ge_Al(-3) + Si_Al(-3) → Ge_Al–Si_Al(-2) + 4 e⁻", "binding_eV": {"HSE06": 0.13}}], "between_neutral_defects_in_HSE06": {"binding_eV": {"HSE06": 2.96}, "with_their_carriers_in_the_crystal": []}, "further_apart_in_r2SCAN": {"charge": 2, "about": "Some pairings beyond nearest neighbours, on the nearest pair's kinds of site, each relaxed once at its spin, with no search. A negative energy means that it's bound more strongly.", "pairings": [{"sites_apart_Å": 3.85, "energy_above_the_nearest_pair_eV": {"r2SCAN": -0.08}}]}}, "stable_charges_in_HSE06": [2, 0, -2], "charge_transition_levels": [{"transition": "(+2/0)", "above_valence_band_eV": {"HSE06": 5.11, "PBE0": 5.49, "r2SCAN": 4.31, "r2SCAN_in_the_large_cell": 4.32}, "below_conduction_band_in_HSE06_eV": 3.0}, {"transition": "(0/-2)", "above_valence_band_eV": {"HSE06": 6.65, "PBE0": 7.05, "r2SCAN": 5.89, "r2SCAN_in_the_large_cell": 5.85}, "below_conduction_band_in_HSE06_eV": 1.45}], "levels_of_metastable_charges_between": [{"transition": "(+2/+1)", "above_valence_band_eV": {"HSE06": 5.4, "r2SCAN": 4.55}, "below_conduction_band_in_HSE06_eV": 2.71}, {"transition": "(+1/0)", "above_valence_band_eV": {"HSE06": 4.82, "r2SCAN": 4.08}, "below_conduction_band_in_HSE06_eV": 3.29}, {"transition": "(0/-1)", "above_valence_band_eV": {"HSE06": 7.18, "r2SCAN": 6.36}, "below_conduction_band_in_HSE06_eV": 0.93}, {"transition": "(-1/-2)", "above_valence_band_eV": {"HSE06": 6.13, "r2SCAN": 5.42}, "below_conduction_band_in_HSE06_eV": 1.98}], "parts_alone": {"Ge_Al": {"stable_charges_in_HSE06": [1, -1, -3], "charge_transition_levels": [{"transition": "(+1/-1)", "above_valence_band_eV": {"HSE06": 5.6, "PBE0": 5.98, "r2SCAN": 4.81, "r2SCAN_in_the_large_cell": 4.81}, "below_conduction_band_in_HSE06_eV": 2.51}, {"transition": "(-1/-3)", "above_valence_band_eV": {"HSE06": 7.79, "PBE0": 8.18, "r2SCAN": 7.04, "r2SCAN_in_the_large_cell": 7.02}, "below_conduction_band_in_HSE06_eV": 0.31}], "levels_of_metastable_charges_between": [{"transition": "(+1/0)", "above_valence_band_eV": {"HSE06": 5.94, "PBE0": 6.32, "r2SCAN": 5.1, "r2SCAN_in_the_large_cell": 5.09}, "below_conduction_band_in_HSE06_eV": 2.17}, {"transition": "(0/-1)", "above_valence_band_eV": {"HSE06": 5.26, "PBE0": 5.64, "r2SCAN": 4.53, "r2SCAN_in_the_large_cell": 4.52}, "below_conduction_band_in_HSE06_eV": 2.84}, {"transition": "(-1/-2)", "above_valence_band_eV": {"HSE06": 7.81, "PBE0": 8.19, "r2SCAN": 6.99, "r2SCAN_in_the_large_cell": 6.98}, "below_conduction_band_in_HSE06_eV": 0.3}, {"transition": "(-2/-3)", "above_valence_band_eV": {"HSE06": 7.78, "PBE0": 8.16, "r2SCAN": 7.09, "r2SCAN_in_the_large_cell": 7.06}, "below_conduction_band_in_HSE06_eV": 0.33}]}, "Si_Al": {"stable_charges_in_HSE06": [1, -1, -2, -3], "charge_transition_levels": [{"transition": "(+1/-1)", "above_valence_band_eV": {"HSE06": 7.04, "PBE0": 7.43, "r2SCAN": 6.29, "r2SCAN_in_the_large_cell": 6.29}, "below_conduction_band_in_HSE06_eV": 1.06}, {"transition": "(-1/-2)", "above_valence_band_eV": {"HSE06": 7.74, "PBE0": 8.12, "r2SCAN": 6.89, "r2SCAN_in_the_large_cell": 6.83}, "below_conduction_band_in_HSE06_eV": 0.37}, {"transition": "(-2/-3)", "above_valence_band_eV": {"HSE06": 7.89, "PBE0": 8.27, "r2SCAN": 7.28, "r2SCAN_in_the_large_cell": 7.34}, "below_conduction_band_in_HSE06_eV": 0.22}], "levels_of_metastable_charges_between": [{"transition": "(+1/0)", "above_valence_band_eV": {"HSE06": 7.66, "r2SCAN": 6.78}, "below_conduction_band_in_HSE06_eV": 0.45}, {"transition": "(0/-1)", "above_valence_band_eV": {"HSE06": 6.43, "r2SCAN": 5.79}, "below_conduction_band_in_HSE06_eV": 1.68}]}}, "states": [{"method": "HSE06", "charge": 2, "stable_for_fermi_levels_eV": [0.0, 5.11], "net_spin_μB": 0, "structure": "One Ge lies on a 6-fold site of Al, with 6 O at 1.84 to 1.95 Å. One Si lies on a 6-fold site of Al, with 6 O at 1.74 to 1.94 Å. Those two atoms are 3.51 Å apart.", "energy_eV": {"HSE06": -3857.159}, "of_which_Kumagai_Oba_correction_eV": 0.802, "nearest_atoms": ["Ge 0.00 -1.39 -1.07", "Si 0.00 1.39 1.07", "O 0.70 2.75 1.90", "O 0.83 0.07 1.88", "O -1.55 1.28 1.88", "O 1.62 -1.46 -0.23", "O -0.91 -2.74 -0.23", "O -0.72 2.57 -0.17", "O 1.39 1.37 -0.17", "O -0.73 0.12 -0.20", "O 0.73 -2.63 -2.37", "O -1.46 -1.38 -2.36", "O 0.70 -0.12 -2.37"], "next_state_found": {"method": "HSE06", "higher_by_eV": {"HSE06": 0.05}, "net_spin_μB": 0, "structure": "One Ge lies on a 6-fold site of Al, with 6 O at 1.83 to 1.98 Å. One Si lies on a 6-fold site of Al, with 6 O at 1.73 to 1.92 Å. Those two atoms are 2.84 Å apart."}}, {"method": "HSE06", "charge": 1, "stable_for_fermi_levels_eV": null, "net_spin_μB": 1, "structure": "One Ge lies on a 6-fold site of Al, with 6 O at 1.87 to 2.32 Å. One Si lies on a 6-fold site of Al, with 6 O at 1.73 to 1.88 Å. Those two atoms are 3.69 Å apart. Its largest moments, in μB, are 0.39 on Ge, 0.13 on O and 0.12 on O.", "energy_eV": {"HSE06": -3851.761}, "of_which_Kumagai_Oba_correction_eV": 0.238}, {"method": "HSE06", "charge": 0, "stable_for_fermi_levels_eV": [5.11, 6.65], "net_spin_μB": 0, "structure": "One Ge lies 0.38 Å from a 6-fold site of Al, with 6 O at 2.04 to 2.37 Å. One Si lies on a 6-fold site of Al, with 6 O at 1.82 Å. Those two atoms are 2.91 Å apart.", "energy_eV": {"HSE06": -3846.942}, "of_which_Kumagai_Oba_correction_eV": 0, "nearest_atoms": ["Ge 0.00 0.00 1.46", "Si 0.00 0.00 -1.46", "O 1.56 0.10 -2.39", "O 0.70 1.30 -0.40", "O -0.86 1.30 -2.39", "O -0.69 -1.40 -2.39", "O 0.77 -1.26 -0.40", "O -1.47 -0.04 -0.40", "O -1.09 -1.65 1.95", "O 1.98 -0.12 1.95", "O -0.89 1.77 1.95"], "next_state_found": {"method": "HSE06", "higher_by_eV": {"HSE06": 0.04}, "net_spin_μB": 0, "structure": "One Ge lies on a 6-fold site of Al, with 6 O at 2.00 to 2.43 Å. One Si lies on a 6-fold site of Al, with 6 O at 1.71 to 1.89 Å. Those two atoms are 3.77 Å apart."}}, {"method": "HSE06", "charge": -1, "stable_for_fermi_levels_eV": null, "net_spin_μB": 1, "structure": "One Ge lies 0.82 Å from a 6-fold site of Al, with 3 O at 2.04 Å. One Si lies on a 6-fold site of Al, with 6 O at 1.77 to 1.87 Å. Those two atoms are 3.29 Å apart. Its largest moments, in μB, are 0.54 on Ge.", "energy_eV": {"HSE06": -3839.764}, "of_which_Kumagai_Oba_correction_eV": 0.091}, {"method": "HSE06", "charge": -2, "stable_for_fermi_levels_eV": [6.65, 8.11], "net_spin_μB": 0, "structure": "One Si lies between the sites, with 3 O at 1.63 Å and 1 Ge at 2.21 Å. One Ge lies between the sites, with 3 O at 2.01 Å, 1 Si at 2.21 Å and 1 Al at 2.56 Å. A 6-fold site of Al is empty, 1.06 Å from the Si and 1.15 Å from the Ge. A 6-fold site of Al is empty, 1.59 Å from the Si and 3.80 Å from the Ge. The two empty sites are 2.65 Å apart. Those two atoms are 2.21 Å apart.", "energy_eV": {"HSE06": -3833.635}, "of_which_Kumagai_Oba_correction_eV": 0.444, "nearest_atoms": ["Si 0.00 0.00 0.42", "Ge 0.00 0.00 -1.79", "O -1.59 0.08 0.79", "O 0.86 1.34 0.79", "O 0.73 -1.41 0.79", "O -0.89 -1.78 -1.54", "O 1.99 0.11 -1.54", "O -1.09 1.67 -1.54", "O -1.04 -1.49 2.92", "O -0.77 1.65 2.92", "O 1.81 -0.16 2.92", "Al 0.00 0.00 -4.35"]}, {"method": "HSE06", "charge": -3, "stable_for_fermi_levels_eV": null, "net_spin_μB": 1, "structure": "One Si lies 0.98 Å from a 6-fold site of Al, with 3 O at 1.64 Å and 1 Ge at 2.19 Å. One Ge lies between the sites, with 4 O at 2.01 to 2.61 Å, 1 Si at 2.19 Å and 2 Al at 2.53 to 2.54 Å. A 6-fold site of Al is empty, 1.67 Å from the Si and 3.85 Å from the Ge. Those two atoms are 2.19 Å apart. Its largest moments, in μB, are 0.39 on Ge and 0.13 on Al.", "energy_eV": {"HSE06": -3825.233}, "of_which_Kumagai_Oba_correction_eV": 1.164}, {"method": "HSE06", "charge": -4, "stable_for_fermi_levels_eV": null, "net_spin_μB": 0, "structure": "One Si lies 0.87 Å from a 6-fold site of Al, with 3 O at 1.65 to 1.66 Å and 1 Ge at 2.19 Å. One Ge lies between the sites, with 4 O at 2.02 to 2.62 Å, 1 Si at 2.19 Å and 2 Al at 2.32 to 2.46 Å. A 6-fold site of Al is empty, 1.78 Å from the Si and 3.96 Å from the Ge. Those two atoms are 2.19 Å apart. Of the host's other atoms, these have drawn apart: O–Al from 1.97 to 2.59 Å.", "energy_eV": {"HSE06": -3817.313}, "of_which_Kumagai_Oba_correction_eV": 2.195}, {"method": "HSE06", "charge": -5, "stable_for_fermi_levels_eV": null, "net_spin_μB": 1, "structure": "One Si lies between the sites, with 3 O at 1.76 to 1.96 Å and 1 Ge at 2.22 Å. One Ge lies between the sites, with 3 O at 1.98 to 2.39 Å, 1 Si at 2.22 Å and 1 Al at 2.52 Å. A 6-fold site of Al is empty, 2.52 Å from the Si and 1.12 Å from the Ge. A 6-fold site of Al is empty, 1.28 Å from the Si and 2.48 Å from the Ge. The two empty sites are 3.22 Å apart. Those two atoms are 2.22 Å apart. Its largest moments, in μB, are 0.45 on Ge and 0.11 on Si.", "energy_eV": {"HSE06": -3808.819}, "of_which_Kumagai_Oba_correction_eV": 3.533}, {"method": "HSE06", "charge": -6, "stable_for_fermi_levels_eV": null, "net_spin_μB": 0, "structure": "One Si lies between the sites, with 3 O at 1.74 to 2.07 Å and 1 Ge at 2.19 Å. One Ge lies 0.78 Å from a 6-fold site of Al, with 3 O at 1.99 to 2.43 Å, 1 Si at 2.19 Å and 1 Al at 2.34 Å. A 6-fold site of Al is empty, 1.26 Å from the Si and 2.69 Å from the Ge. Those two atoms are 2.19 Å apart. Of the host's other atoms, these have drawn apart: O–Al from 1.97 to 2.62 Å, Al–O from 1.97 to 2.70 Å and Al–O from 1.97 to 2.79 Å.", "energy_eV": {"HSE06": -3800.519}, "of_which_Kumagai_Oba_correction_eV": 5.02}], "search": {"charges_tried": [-6, -5, -4, -3, -2, -1, 0, 1, 2], "r2SCAN_relaxations_in_the_small_cell": 498, "r2SCAN_relaxations_in_the_main_cell": 75, "HSE06_relaxations": 30}, "host_crystal": {"lattice": "relaxed in r²SCAN", "primitive_cell_Å": ["-4.7587 0.0000 0.0000", "2.3794 -4.1212 0.0000", "-2.3794 1.3737 4.3315"], "atoms_Å": ["Al -4.7587 0.0000 1.9243", "Al 0.0000 -2.7474 2.4072", "Al -2.3794 -1.3737 0.2415", "Al -2.3794 -1.3737 4.0901", "O -3.3008 0.0000 3.2487", "O -1.4579 -2.7474 1.0829", "O -3.1083 -2.8586 3.2487", "O -1.6504 0.1112 1.0829", "O -0.7289 -1.2626 3.2487", "O -4.0298 -1.4849 1.0829"], "static_permittivity_in_r2SCAN_xx_yy_zz": [9.3, 9.3, 11.3], "supercells": {"small": {"atoms": 80, "nearest_image_Å": 9.5}, "main": {"atoms": 190, "nearest_image_Å": 12.7, "matrix": [[-2, -3, -1], [0, 2, -1], [3, 0, -1]], "k_point": [0.23, -0.23, -0.25]}, "large": {"atoms": 380, "nearest_image_Å": 16.1}}}, "notes_on_the_results": {"notes_with_values_in_HSE06_unless_they_name_another_method": ["Ge_Al(-3) has more electrons than such parts usually hold, near the conduction band, so some may be the host's own.", "Si_Al(-2) has more electrons than such parts usually hold, near the conduction band, so some may be the host's own.", "Si_Al(-3) has more electrons than such parts usually hold, near the conduction band, so some may be the host's own."]}, "run_times": ["search of many r²SCAN relaxations, four at a time, in the small cell, 13 runs (80 atoms): 457 to 1,007 s each on 16 vCPUs (AMD EPYC).", "r²SCAN relaxation, in the main cell, 77 runs: 32 to 233 s each on 8 vCPUs (AMD EPYC, Intel Xeon).", "HSE06 band edges, in the primitive cell (10 atoms): 9 s on 32 vCPUs (AMD EPYC).", "r²SCAN band edges, in the primitive cell, 2 runs (10 atoms): 8 to 29 s each on 32 vCPUs (AMD EPYC).", "HSE06 relaxation, in the main cell, 31 runs: 5 to 15 s each on one H100.", "r²SCAN relaxation, in the large cell: 32 s on 32 vCPUs (AMD EPYC).", "r²SCAN relaxation, in the large cell, 4 runs: 5 to 7 s each on one H100.", "PBE0 relaxation, in the main cell, 5 runs: 5 to 6 s each on one H100.", "PBE0 band edges, in the primitive cell (10 atoms): 10 s on 32 vCPUs (AMD EPYC)."]}